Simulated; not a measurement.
{"formula": "V5WRu6", "space_group": "P2/m", "property": "altermagnetism and spin splitting", "method": {"name": "r²SCAN", "program": "dft", "known_error": "Its classing of a given order agreed with a second analysis for all 137 antiferromagnets in our tests, so it is as sure as the calculated order and structure."}, "notes": ["In the calculated order, spins are parallel out to 4.40 Å, and opposed in all of the V1–V1 pairs at 5.82 Å and in none at 6.55 Å. An element's sites are numbered as they come in the structure. The real crystal's pattern can be another.", "The values leave out spin–orbit coupling.", "The remaining notes are on the crystal's structure and ground state.", "r²SCAN can give a metal moments that are too large, or that the real one lacks, and can choose the wrong order."], "structure": {"cell": {"a": 4.396, "b": 5.819, "c": 6.554, "beta": 102.17}, "sites": [["V", "1a", 0, 0, 0], ["V", "2m", 0.301, 0, 0.6758], ["V", "2n", 0.2942, 0.5, 0.6806], ["W", "1b", 0, 0.5, 0], ["Ru", "2j", 0.5, 0.2445, 0], ["Ru", "4o", 0.2114, 0.248, 0.3508]], "relaxed_in": "r²SCAN", "starting_structure": "a calculated one from the Alexandria database"}, "values": {"is_altermagnet": false, "largest_spin_moment_within_a_sphere_μB": 1.01}, "ground_state": {"method": "r²SCAN", "program": "dft", "energy_above_hull_meV_per_atom": 80, "magnetic_order": "antiferromagnetic"}, "notes_on_the_results": {"notes": ["It isn't an altermagnet, since a translation takes one spin's atoms to the other's, which makes the two spins' bands the same at every k-point. None of the orders that were searched is one."]}}